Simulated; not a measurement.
{"formula": "Pr5Ga3", "space_group": "I4/mcm", "property": "plasma frequency and Fermi velocity", "method": {"name": "r²SCAN", "program": "Our DFT code and BoltzTraP2 26.3.1", "known_error": "In our tests on 28 metals, its plasma frequencies missed the measured ones by 13% in the median and were mostly too high, most of all in the magnets Fe and FeSn, at 1.7 and 2.6 times the measured."}, "notes": ["BoltzTraP2 interpolated the bands from 2112 irreducible k-points. The sums over the Fermi surface are at 300 K, without spin–orbit coupling. The plasma frequency is Drude's, unscreened. All electrons are taken to have one mean free path λ, which isn't calculated. Correlations that make electrons heavier are left out.", "These are the figures of the magnetic order that is given, and can change much with that order.", "The remaining notes are on the crystal's structure and ground state.", "Pr is calculated as trivalent, with its 4f electrons held in the core, so their moment and levels are left out. Its PAW file is pslibrary's, regenerated with an added f projector that was set by agreement with VASP."], "caution": "The crystal's structure or ground state is in some doubt; see the notes after the results.", "structure": {"cell": {"a": 12.157, "c": 6.17}, "sites": [["Pr", "4b", 0, 0.5, 0.25], ["Pr", "16k", 0.0887, 0.2136, 0], ["Ga", "4a", 0, 0, 0.25], ["Ga", "8h", 0.1582, 0.6582, 0]], "relaxed_in": "r²SCAN", "starting_structure": "a calculated one from the Materials Project"}, "values": {"plasma_frequency_eV": 2.12, "rms_fermi_velocity_1e5_m_per_s": 2.56, "resistivity_times_mean_free_path_1e-16_ohm_m2": 30.9, "lowest_plasma_frequency_eV": 1.78, "highest_plasma_frequency_eV": 2.68, "resistivity_times_mean_free_path_along_best_axis_1e-16_ohm_m2": 21.8, "resistivity_times_mean_free_path_along_worst_axis_1e-16_ohm_m2": 39.2, "spin_polarisation_of_current_percent": 6}, "ground_state": {"method": "r²SCAN", "program": "our DFT code", "energy_above_hull_meV_per_atom": 19, "magnetic_order_without_4f_moments": "ferromagnetic"}, "notes_on_the_results": {"notes": ["The plasma frequency is 1.78 eV in the ab plane and 2.68 along c, with a root mean square of 2.12.", "The resistivity times λ is 39.2 × 10⁻¹⁶ Ω m² in the ab plane and 21.8 along c, with a harmonic mean of 30.9.", "The mean plasma frequency is 1.55 eV for the majority spin and 1.45 eV for the minority spin, which add in squares. In these sums the two spins have 0.44 and 0.31 states per eV and atom, with root-mean-square velocities of 2.43 and 2.73 × 10⁵ m/s. With one relaxation time, the current's spin polarisation is 6%, in favour of the majority spin.", "The remaining notes are on the crystal's structure and ground state.", "The crystal lies 19 meV per atom above another structure of this formula, a measured one (COD 1523403) in space group P4/ncc.", "DFT often gives a metal weak moments, outside its 4f shells, that the real one lacks, so this one's may not be real. In the real crystal, ordered 4f spins can induce such weak moments, and set their order."]}, "run_times": {"this_property": ["Our DFT code, r²SCAN single point with band energies, 11 runs (16 atoms, 192 k-points, spin-polarised): from 66 s (bands at 26 k-points) to 2.6 min (bands at 780 k-points) on 16 vCPUs (AMD EPYC), summing to 20 min.", "BoltzTraP2, band interpolation and Boltzmann transport, 5 runs (16 atoms): from 6 s (24 bands, 26 irreducible k-points) to 56 s (25 bands, 2,112 irreducible k-points) on 4 vCPUs (AMD EPYC), summing to 91 s.", "Together these used 5.6 vCPU-hours."]}}